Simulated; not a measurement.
{"formula": "BaTiO3", "space_group": "C222_1", "property": "point defect", "of": {"defect": "Nb on Ti's site", "site": ["Ti", "4a", 0.0271, 0, 0]}, "method": {"name": "HSE06 supercell at one k-point, with the atoms held where r²SCAN left them after a search in PBEsol, and corrected for its size", "program": "VASP 6.6.1, with our DFT code for the band gap and the permittivities, and pydefect 0.10.1 for the correction"}, "notes": ["Only the nearest neighbours are listed, so longer bonds may be left out.", "In such a compound of Ti, HSE06's gap may be too wide as well as too narrow, and the levels' depths err with it.", "The remaining notes are on the crystal's structure and ground state.", "The crystal lies 6 meV per atom above another structure of this formula, a measured one (COD 9016624) in space group R3m.", "A real form can lie above another if it is made at high pressure or temperature. DFT can also misrank two forms, as r²SCAN puts rutile above anatase, and hcp Co above bcc.", "The gap in r²SCAN is typically 20 to 30% too narrow, by our tests."], "caution": "Some of these results are doubtful; see the notes after them.", "values": {"host_band_gap_eV": 3.6, "stable_charges": [1, 0], "further_charges_may_be_stable": true, "transition_levels": [{"charges": "+1/0", "above_valence_band_eV": null, "below_conduction_band_eV": null}]}, "structure": {"cell": {"a": 5.764, "b": 9.914, "c": 13.987}, "sites": [["Ba", "4b", 0, 0.0009, 0.25], ["Ba", "8c", 0.0146, 0.3343, 0.0966], ["Ti", "4a", 0.0271, 0, 0], ["Ti", "8c", 0.0237, 0.3314, 0.8461], ["O", "4b", 0, 0.5208, 0.25], ["O", "8c", 0.0004, 0.1644, 0.9196], ["O", "8c", 0.2244, 0.2557, 0.7532], ["O", "8c", 0.2473, 0.0822, 0.0806], ["O", "8c", 0.2489, 0.0844, 0.4191]], "relaxed_in": "r²SCAN", "starting_structure": "a calculated one from the Materials Project"}, "ground_state": {"method": "r²SCAN", "program": "our DFT code", "energy_above_hull_meV_per_atom": 6, "magnetic_order": "none"}, "notes_on_the_results": {"notes": ["Charges from +1 to −1 were calculated, in a supercell of 90 atoms whose images lie 9.9 Å apart. There, at one mean-value k-point, away from Γ, VASP relaxed eleven defect structures with PBEsol, and then, with r²SCAN, the best at each charge that the defect held. A relaxation stops, often at its first step in the second functional, once it is predicted to gain under 4 meV more in the first or 8 meV in the second, and that gain is counted. One that runs out of steps may have up to 50 meV left. The size correction (after Kumagai and Oba) uses a static permittivity taken as 29 to over 200 by axis. In our DFT code's perturbation theory with r²SCAN a polar vibration is too near zero in frequency to fix the permittivity, and that vibration is taken as real and very soft. Of two sites it is on the one that is lowest at a charge of +1, by 0.12 eV in PBEsol. Its other charges were started only there, and on another site its levels may differ.", "VASP then ran HSE06 on two of the defect's structures and on the perfect cell, with the atoms held. Those are the states that were stable in r²SCAN or might become so, with any other spin that lay lowest in PBEsol but that neither of the two could hold, and the hybrid hasn't tested any other charge. The valence-band top is the perfect cell's highest level, moved by r²SCAN's step from its k-point to the true top, and the gap of 3.6 eV is HSE06's by our DFT code.", "A carrier is widely spread in the hybrid. In so small a cell its exchange with itself and the size correction then make its level too deep, so that isn't settled.", "As the Fermi level rises through the gap, the defect's charge goes from +1 to 0. (+1/0) isn't settled, and came out 3.46 eV above the valence-band top and 0.14 eV below the conduction-band bottom. No negative state was found to be stable in the gap (but no starting structure put a second electron into the first one's distortion).", "Counting from the valence-band top, the study from r²SCAN's energies, in the same gap, has (+1/0) at 3.47 eV. That study's energy at a charge of 0 isn't plain r²SCAN's, whose self-interaction tends to spread a carrier. The trapped electron's energy is taken from its orbital, as calculated in the same structure without that carrier.", "At a charge of +1, it has 6 O at 1.97 to 2.06 Å, where Ti had 6 O at 1.88 to 2.12 Å. At a charge of 0, with one unpaired electron and 68% of the atoms' spin on two Ti, it has 6 O at 1.99 to 2.05 Å, where Ti had 6 O at 1.88 to 2.12 Å.", "At a charge of 0 a carrier has a wide orbital, which in so small a cell gains up to 0.11 eV too much by exchange with itself, so it may be bound that much less.", "Where Nb has a partly filled d or f shell, its levels are less sure, since its structures and spins come from semilocal functionals, and a hybrid too can misplace such a shell. At a charge of −1 the extra electrons spread widely from each of the search's usual starting structures that settled in PBEsol, whose conduction band lies too low. So four distorted starting structures were relaxed again at a k-point where that band lies 0.19 eV higher. None gave a settled structure with those electrons localised in the gap. A DX centre isn't ruled out."], "on_the_method": {"known_error": "Twenty donors' levels were 0.13 eV from measured ones on average, but the eight deeper than 0.1 eV were 0.3 off and the worst 1.2."}}, "run_times": {"this_property": ["Our DFT code, r²SCAN single point (30 atoms, 24 k-points): 22 s on 4 vCPUs (AMD EPYC).", "Our DFT code, HSE06 single point (30 atoms, 32 k-points): 3.1 min on 16 vCPUs (AMD EPYC).", "Our DFT code, r²SCAN single point with band energies (30 atoms, 75 k-points, bands at 4 k-points): 14 s on 16 vCPUs (AMD EPYC).", "Our DFT code, r²SCAN DFPT Γ-point phonons, permittivity and Born charges with their ground state (30 atoms, 48 k-points, further k-points of its own for the field's response): 2.5 min on 16 vCPUs (AMD EPYC).", "Our DFT code, r²SCAN DFPT Γ-point phonons with their ground state (30 atoms, 192 k-points): 8.7 min on 16 vCPUs (AMD EPYC).", "pydefect, finite-size charge corrections, 18 runs: 2 to 5 s each on 4 vCPUs (Intel Xeon), summing to 59 s.", "Its runs, timed or not, include those on the perfect crystal, and the semilocal search for the defect's structures."]}}